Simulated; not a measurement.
{"formula": "La2Ag4Al5", "space_group": "Fmmm", "property": "Bader charges", "method": {"name": "r²SCAN, with Bader's analysis of the density", "program": "our DFT code", "known_error": "In our tests on over 100 crystals, our DFT code's and VASP's mean charges of an element differed by 0.01 e in the median, and by about 0.3 e at most, in perchlorates, where our DFT code's match a calculation with all the electrons."}, "notes": ["Sites are numbered by element in the order of the structure's list, and are given only where an element's atoms differ by 0.05 e or more.", "A Bader charge is not an oxidation state: in a salt it's usually smaller, and in an alloy it also counts how the atoms share the space.", "Our own script averages the atoms' charges, and gives any maximum of the density on a bond between two like atoms of a non-metal or metalloid to those atoms.", "Electrons between the atoms, as in an electride, count as an atom's unless the density has a maximum there."], "structure": {"cell": {"a": 5.536, "b": 9.812, "c": 17.094}, "sites": [["La", "8i", 0, 0, 0.3789], ["Ag", "16m", 0, 0.1635, 0.1303], ["Al", "4a", 0, 0, 0], ["Al", "8e", 0.25, 0.25, 0], ["Al", "8f", 0.25, 0.25, 0.25]], "relaxed_in": "r²SCAN", "starting_structure": "a calculated one from the Alexandria database"}, "values": {"mean_charges_e": {"La": 1.48, "Ag": -1.42, "Al": 0.54}, "charges_of_unlike_sites_e": {"Al1": 0.31, "Al2": 0.3, "Al3": 0.9}, "mean_basin_volumes_Å3": {"La": 23.6, "Ag": 26.1, "Al": 16.1}}, "ground_state": {"method": "r²SCAN", "program": "our DFT code", "energy_above_hull_meV_per_atom": 76, "magnetic_order": "none"}, "run_times": {"this_property": ["Our DFT code, r²SCAN single point with Bader charges (11 atoms, 375 k-points): 60 s on 4 vCPUs (Intel Xeon)."]}}